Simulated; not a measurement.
{"formula": "Ba2ZnIrO6", "space_group": "Fm-3m", "property": "band gap and magnetic moments under pressure", "method": {"name": "r²SCAN, from cells of slightly less and more volume with the shape and atoms relaxed, at 0 K", "program": "dft", "known_error": "In our tests of r²SCAN on nine mostly stiff crystals without moments, the gap's dE/d ln V was on average 1.0 eV from the measured one and its dE/dP 7 meV per GPa, though a soft crystal's error per GPa can be many times that, and those tests say nothing of a magnet's slopes."}, "notes": ["The slopes leave out spin–orbit coupling, which can change them.", "The remaining notes are on the crystal's structure and ground state.", "The magnetic orders were compared without spin–orbit coupling, which is strong on Ir, and can change which is lowest.", "r²SCAN can choose the wrong magnetic order, or give one to a crystal that really has none."], "caution": "Some of these results are doubtful; see the notes after them.", "structure": {"cell": {"a": 8.096}, "sites": [["Ba", "8c", 0.25, 0.25, 0.25], ["Zn", "4a", 0, 0, 0], ["Ir", "4b", 0.5, 0.5, 0.5], ["O", "24e", 0.2602, 0, 0]], "relaxed_in": "r²SCAN", "starting_structure": "a calculated one from the Alexandria database"}, "values": {"gap_slope_with_pressure_meV_per_GPa": -5.2, "gap_slope_with_log_volume_eV": 0.72, "least_direct_gap_slope_with_log_volume_eV": 0.72, "log_moment_slope_with_log_volume": 0.15, "hydrostatic_bulk_modulus_GPa": 140}, "ground_state": {"method": "r²SCAN", "program": "dft", "energy_above_hull_meV_per_atom": 0, "band_gap_eV": 0.65, "band_gap_with_spin_orbit_eV": 0.64, "magnetic_order": "antiferromagnetic"}, "notes_on_the_results": {"notes": ["With 2% less and more volume (steps of 0.02 in ln V), and the shape and atoms relaxed, in the same magnetic order, the pressure changes by +2.94 and −2.67 GPa, which is a bulk modulus of 140 GPa.", "The r²SCAN gap changes by −14 meV when squeezed and by +14 meV when stretched, so dE/d ln V is 0.72 eV and dE/dP is −5.2 meV per GPa.", "The least direct gap changes by −15 meV when squeezed and by +14 meV when stretched, so its dE/d ln V is 0.72 eV and its dE/dP is −5.1 meV per GPa.", "The integral of the spin density's size, which is 0.30 μB per atom, changes by −0.31% when squeezed and by +0.30% when stretched, so d ln m/d ln V is 0.15.", "A slope of under 1 eV in the volume is within the method's error, so even its sign is unsure.", "The remaining notes are on the crystal's structure and ground state.", "Without a U, the gap in r²SCAN of a compound with moments on an open d shell can be several times too narrow."]}, "run_times": {"this_property": ["r²SCAN relaxation in a fixed cell, 5 runs (20 atoms, 150 k-points, spin-polarised): from 13 s (2 steps) to 19 s (3 steps) on 16 vCPUs (AMD EPYC), summing to 78 s.", "r²SCAN single point with band energies, 3 runs (20 atoms, 150 k-points, spin-polarised): from 12 s to 22 s (both of those: bands at 17 k-points) on 16 vCPUs (AMD EPYC), summing to 48 s.", "Together these used 34 vCPU-minutes."]}}